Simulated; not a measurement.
{"formula": "Ti2Co", "space_group": "Fd-3m", "property": "relaxed structure and formation energy", "method": {"name": "r²SCAN", "program": "dft", "known_error": "On magnetic metals in our tests, it missed measured formation enthalpies by 0.08 eV per atom and volumes by 2% on average."}, "notes": ["A learned potential took the relaxation's first steps, and DFT finished it. No distortion of lower symmetry was looked for, except any that an order of spins or orbitals brings, so the crystal may be unstable against one.", "The hull is built from a list of measured and predicted phases of these elements, in the same method. Most of those were relaxed by a learned potential and then loosely by DFT, which in a few left the potential's cell as it was.", "In our tests the cohesive energies of 22 transition metals missed by 0.4 eV per atom on average, and a compound carries its elements' errors in proportion.", "The states at the Fermi level are averaged over about 0.1 eV.", "A label such as Ti1 counts that element's sites, in the structure's order.", "The formation energy is relative to ω-Ti (lower in r²SCAN than its usual form) and ferromagnetic fcc Co (lower in r²SCAN than its usual form).", "The relaxed crystal is itself among the listed phases, one from the Materials Project.", "r²SCAN puts the magnetic metals Cr, Fe and Co too low in energy beside many of their compounds, so one that has been made can seem unstable, most of all where that element is among its competing phases. In our tests, the formation energies of CoSb, Co₂P, Zr₂Co, HfCo₂, FeGe, FeSi and Cr₃Si lay about 0.1 to 0.2 eV per atom above measured ones, but those of Pt's alloys with Cr or Fe (CrPt₃, FePt, FePt₃ and Fe₃Pt) lay about as far below."], "caution": "Some of these results are doubtful; see the notes after them.", "structure": {"origin_choice": 2, "cell": {"a": 11.191}, "sites": [["Ti", "16c", 0, 0, 0], ["Ti", "48f", 0.4381, 0.125, 0.125], ["Co", "32e", 0.215, 0.215, 0.215]], "relaxed_in": "r²SCAN", "before_relaxation": {"source": "a calculated one from the Materials Project", "space_group": "Fd-3m", "origin_choice": 2, "cell": {"a": 11.166}, "sites": [["Ti", "16c", 0, 0, 0], ["Ti", "48f", 0.4383, 0.125, 0.125], ["Co", "32e", 0.2176, 0.2176, 0.2176]]}}, "values": {"formation_energy_eV_per_atom": -0.207, "energy_above_hull_meV_per_atom": 65, "cohesive_energy_eV_per_atom": 4.91, "band_gap_eV": 0.0, "states_at_fermi_level_per_eV_per_atom": 0.93, "unenhanced_sommerfeld_coefficient_mJ_per_K2_per_mol_of_atoms": 2.2, "density_g_per_cm3": 5.86, "volume_Å3_per_atom": 14.6, "magnetic_order": "antiferromagnetic", "kind_of_order_is_decided_in_this_method": true, "net_moment_μB_per_formula_unit": 0.0, "dimensions_of_bonding": 3, "is_polar": false, "nearest_neighbours_Å": {"Ti–Co": 2.47}, "neighbours": {"Ti1": "6 Co at 2.47 Å and 6 Ti at 2.89 Å [icosahedron]", "Ti2": "4 Co (2 at 2.55 and 2 at 2.87 Å, the nearest two 166° apart) and 10 Ti (2 at 2.89, 4 at 2.96 and 4 at 2.97 Å)", "Co": "9 Ti (3 at 2.47, 3 at 2.55 and 3 at 2.87 Å) and 3 Co at 2.85 Å [icosahedron]"}, "lowest_mixture_of_other_formulas": [{"formula": "TiCo", "space_group": "Pm-3m", "share_of_atoms": 0.667, "formation_energy_eV_per_atom": -0.408, "structure_is_from": "the Materials Project"}, {"formula": "Ti", "share_of_atoms": 0.333}], "energy_above_that_mixture_meV_per_atom": 65}, "measured": ["Measurements find no magnetic order, by magnetisation measurements, on a single crystal (Ma et al., arXiv:2111.12452, 2021).", "The measured Debye temperature is 392 K, from the heat capacity's T³ term, on a single crystal (Ma et al., arXiv:2111.12452, 2021).", "The measured Sommerfeld coefficient is 5.84 mJ/K² per mole of formula units, by heat capacity, on a single crystal (Ma et al., arXiv:2111.12452, 2021).", "Measured: Sommerfeld coefficient 1.95 mJ/(K² mol of atoms) (by heat capacity, on a single crystal)."], "notes_on_the_results": {"notes": ["Another structure of this formula, one built by analogy with a form of Ti₂Rh, in space group I4/mmm, lies 51 meV per atom below the crystal. That structure has a formation energy of −0.258 eV per atom and 14.4 Å³ per atom, and is listed with 3 atoms in its primitive cell. On its own mesh of k-points, that structure's gap is zero in r²SCAN (a full calculation may find another magnetic order).", "DFT often gives a metal weak moments that the real one lacks, so this one's may not be real."]}, "run_times": {"relaxation_and_ground_state": ["The learned potential PET-OMat, first guess at the structure, which DFT may not use (24 atoms): 9 s on 4 vCPUs (AMD EPYC).", "r²SCAN single point, 5 runs (24 atoms): from 22 s (5×5×5 k-mesh, light settings) to 3.0 min (5×5×5 k-mesh, spin-polarised, light settings) on 4 vCPUs, summing to 6.9 min.", "r²SCAN single point, 18 runs: from 16 s (24 atoms, 7×7×7 k-mesh) to 19 min (48 atoms, 64 k-points, spin-polarised, light settings) on 16 vCPUs, summing to 99 min.", "r²SCAN single point, 2 runs (24 atoms, 5×5×5 k-mesh, spin-polarised, light settings): 3.1 to 3.2 min each on 32 vCPUs (AMD EPYC).", "r²SCAN relaxation, 3 runs (24 atoms, 5×5×5 k-mesh, spin-polarised): from 4.4 min (5 steps) to 4.8 min (7 steps) on 16 vCPUs (AMD EPYC), summing to 14 min.", "r²SCAN single point with band energies (24 atoms, 7×7×7 k-mesh, bands at 47 k-points, spin-polarised): 4.3 min on 16 vCPUs (Intel Xeon).", "Together these used 35 vCPU-hours."]}}